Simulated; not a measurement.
{"series": "Selective deposition: each precursor, with no inhibitor, on two surfaces. The first is bare Mo(110), and the second is amorphous HfO₂ with 6.7 OH per nm²", "what_changes": "the precursor", "about": "These values are gathered from the members' own records, and the series may have further members that aren't given here. A pair of members is compared in the methods that have both. The methods disagree on it if two put it in opposite orders, each by more than any stated margin, and it's otherwise too close to tell if one is within that margin. Signs are counted likewise. A percentage is null where the mean size is within the margin. Agreement between methods doesn't show that they're right.", "quantities": [{"quantity": "log₁₀ of the precursor's uptake on the first surface over that on the second, at 250 °C", "methods_and_checks": ["Plane-wave PAW DFT, on periodic slabs. Learned potentials quenched any glass and proposed the poses and paths, and r²SCAN+rVV10 refined the lowest, so it gives the structures, bond lengths and charges. The other functionals' energies are single points on those structures, with hybrids only where the slab has a gap. A lower pose or path may exist, and only a few sorts of first reaction were searched. Rates are by transition-state theory, with the precursor at 10 Pa, and some vibrations only estimated. They can't exceed the collisions, so methods that reach that limit agree whatever their barriers. The precursor's uptake is how often an empty site gains it for at least a second. Where the bound molecule stays that long, every collision is assumed to count, less any that a calculated saddle before that state turns back. Otherwise it's the collisions times the chance of its likeliest reaction that leaves its central atom there. It has a range where a product can fall back or carry that atom off, or where the whole molecule, if it ignored its neighbours, would fill most sites but leaves within a second, as the further step that uses that state up takes a second or no time. Where r²SCAN+rVV10 has a by-product leave within that second, its calculated exit is the further step, and gives no range. A method that gives a member such a range has no value for it, so the tallies leave it out, and can overstate the agreement. An H that splits off on a metal is assumed not to return. rev-vdW-DF2 and optB88-vdW are close kin, so their agreement shows little. A star marks what is bound to the surface, and ·H a molecule or ligand that has taken up a hydrogen. This method's transition states missed our check against measurements: r²SCAN+rVV10 put 18 of 19, mostly of small molecules on silicon and metals, lower against the gas than experiments do, and was off by 0.38 eV on average (76% of their mean size, or 3.7 decades in a rate at 250 °C), and rev-vdW-DF2 by 0.30 eV (59%). A second check judged r²SCAN+rVV10's mean errors by pass marks that we fixed beforehand. Its measurements are mostly of small molecules, and its desorptions mostly of weakly bound ones, near 200 K. The 55 free-energy barriers to desorption from metals were 22% off, mostly too high, which passes, but is no better than guessing one value for all (rev-vdW-DF2 was 30% off, mostly too low, and misses). Without Au and Ag r²SCAN+rVV10's error is 32%, which would miss. The 31 on bare oxides and graphite were 18% off, which passes (rev-vdW-DF2 was 29% off, and misses). The 20 prefactors of desorption were 1.5 decades off, mostly too high, which only just passes, but is no better than guessing one value for all. The 16 free-energy barriers to a first reaction on metals were 26% off, mostly too low, which misses (rev-vdW-DF2 was 26% off, mostly too low, and misses). The 14 free-energy barriers to a layer's decomposition on metals were 51% off, mostly too high, which misses, and is no better than guessing one value for all (rev-vdW-DF2 was 50% off, and misses). The worst was four times too high, in a perfect layer that left its fragments no free site, and 3 more layers gave no value. The 10 chances that a precursor reacts at a collision were 4.2 decades off, too high in 8, which misses, and is no better than guessing one value for all (rev-vdW-DF2 was 4.0 decades off, too high in 8, and misses). About half of those references are our estimates from the dose that saturates a face, whereas the calculation is for its best site. The 12 chances that H₂ or CH₄ reacts at a collision with a metal were 1.6 decades off, too high in 12, which passes (rev-vdW-DF2 was 1.0 decades off, too high in 10, and passes). The 43 full layers' densities were 27% off, which misses. On metals the outcome was right for 42 of 43 molecules that react on heating, and 18 of 27 that leave whole, which misses. Another 5 of its slowest cases hadn't ended. No rate was checked for a precursor of Mo, Ru or Hf, on a native oxide, or for any precursor on a layer. Such calculations failed our test of whether they predict a measured selectivity. A kinetic rule, which we fixed beforehand, turned their energies into a call of growth on one surface, on the other, or with no selectivity. It was right for 22 of 50 published cases (44%), where always saying “no selectivity” is right for 25. Of the 25 selective cases it got 6 and had 3 backwards, and it called 9 of the other 25 selective. Where all the functionals agreed it was right for 19 of 38. On 24 further cases it got 11, as does that same guess. This tests the slabs, the energies and that rule together, and says nothing of any one energy's accuracy. The simpler comparisons of rates that are given here weren't tested themselves, and neither they nor the methods' agreement should be read as a forecast of whether or where a film grows. Each surface is one small, ideal patch, which is taken to stay as it is. A rate is that of the most reactive site that was found, however scarce, so a face with few such sites can seem as reactive as one with many. Steps, grain boundaries, dirt, later reactions, the precursor's decomposition in the gas and the growth of nuclei are left out, so a ratio of first steps' rates isn't a film's selectivity."], "members": [{"member": "GaCl₃ [gallium trichloride]", "note": "By r²SCAN+rVV10, on Mo(110) the precursor is taken up by reacting (GaCl₃ → Ga* + Cl* + Cl* + Cl*, in which further bonds part too), at about 10^4 s⁻¹. On Mo(110) DFT didn't search for a barrier on the way to that path's start, so the rate may be too high. On HfO₂ the precursor binds by 2.4 eV and stays, and is assumed to be taken up at every collision, which is an upper limit, as any barrier on its way in is left out. Its calculated uptake is within tenfold on the two by all 3 methods. It's over 1 s⁻¹ on both by all 3 methods. Its binding on Mo(110) has these doubts. No bound state of the whole molecule was found, as the poses that DFT relaxed reacted. The search for poses also met a reacted state (GaCl₃ → Ga* + Cl* + Cl* + Cl*) at about -5.8 eV in r²SCAN+rVV10, below the bound molecule and every product on the surface that is given. No path to it is given, so the molecule may be held more firmly than these values and rates suggest. Its reaction on Mo(110) has these doubts. In its product's settled form a further bond (Ga–Cl) is 38% longer than in the gas, and so has all but parted. Bonds other than its own changed too, and the energies include that. Its reaction energy is that of a lower form of the product, to which no way was calculated. Its binding on HfO₂ has these doubts. One of the face's protons moved to, or well towards, another atom under the bound molecule. The binding includes that, and no barrier to it was searched for.", "r²SCAN+rVV10": 0.0, "rev-vdW-DF2": 0.0, "optB88-vdW": 0.0}, {"member": "GaMe₃ [trimethylgallium]", "note": "By r²SCAN+rVV10, on Mo(110) the precursor is taken up by reacting (GaMe₃ → GaMe₂* + Me*), at about 10^4 s⁻¹. On Mo(110) DFT didn't search for a barrier on the way to that path's start, so the rate may be too high. On HfO₂ the precursor is taken up by reacting (O–H* + GaMe₃ → O–GaMe₂* + CH₄), at about 10^4 s⁻¹. Its calculated uptake is within tenfold on the two by r²SCAN+rVV10, but at least tenfold faster on Mo(110) by rev-vdW-DF2 and optB88-vdW. It's over 1 s⁻¹ on both by all 3 methods. Its binding on Mo(110) has these doubts. The search for poses also met a reacted state (GaMe₃ → GaCH₃* + CH₃* + CH₃*) at about -3.8 eV in r²SCAN+rVV10, below the bound molecule and every product on the surface that is given. No path to it is given, so the molecule may be held more firmly than these values and rates suggest.", "r²SCAN+rVV10": 0.2, "rev-vdW-DF2": 1.8, "optB88-vdW": 1.0}, {"member": "Hf(NMe₂)₄ [tetrakis(dimethylamido)hafnium]", "note": "By r²SCAN+rVV10, on Mo(110) the precursor binds by 3.7 eV and stays, and is assumed to be taken up at every collision, which is an upper limit, as any barrier on its way in is left out. On HfO₂ the precursor is taken up by reacting (O–H* + Hf(NMe₂)₄ → O–Hf(NMe₂)₃* + HNMe₂), at about 10^4 s⁻¹. Its calculated uptake is within tenfold on the two by all 3 methods. It's over 1 s⁻¹ on both by all 3 methods. Its binding on HfO₂ has these doubts. The face has rearranged under the bound molecule, in that 1 of its Hf–O bonds parted. The binding includes that, and no barrier to it was searched for. Its reaction on HfO₂ has these doubts. Another proposed path, which might be lower, came to nothing in DFT.", "r²SCAN+rVV10": 0.0, "rev-vdW-DF2": 0.0, "optB88-vdW": 0.0}, {"member": "Hf(OtBu)₄ [tetrakis(tert-butoxo)hafnium]", "note": "By r²SCAN+rVV10, on Mo(110) the precursor binds by 3.2 eV and stays, and is assumed to be taken up at every collision, which is an upper limit, as any barrier on its way in is left out. On HfO₂ the precursor is taken up by reacting (O–H* + Hf(OtBu)₄ → O–Hf(OtBu)₃* + tBuOH), at about 10^4 s⁻¹. Its calculated uptake is within tenfold on the two by all 3 methods. It's over 1 s⁻¹ on both by all 3 methods. Its reaction on HfO₂ has these doubts. A neighbouring proton served, and at the path's end its group hasn't got the reacting group's own in return.", "r²SCAN+rVV10": 0.0, "rev-vdW-DF2": 0.0, "optB88-vdW": 0.0}, {"member": "InCp [(cyclopentadienyl)indium]", "note": "By r²SCAN+rVV10, on Mo(110) the precursor binds by 2.7 eV and stays, and is assumed to be taken up at every collision, which is an upper limit, as any barrier on its way in is left out. On Mo(110) its bound state already has a bond far longer than in the gas, and so is partly reacted. On HfO₂ the precursor is taken up by reacting (O–H* + InCp → O–In* + CpH), at about 10^2 s⁻¹. Its calculated uptake is at least tenfold faster on Mo(110) by all 3 methods. It's over 1 s⁻¹ on both by all 3 methods. Its binding on Mo(110) has these doubts. The bound molecule has a bond far longer than in the gas (In–C, by 48%), so it's only loosely called whole. Its binding, and the barriers that count from it, are those of a molecule that has already opened or partly come apart.", "r²SCAN+rVV10": 2.7, "rev-vdW-DF2": 3.7}, {"member": "Mo(CO)₆ [hexacarbonylmolybdenum]", "note": "By r²SCAN+rVV10, on Mo(110) the precursor binds by 5.4 eV and stays, and is assumed to be taken up at every collision, which is an upper limit, as any barrier on its way in is left out. On Mo(110) its bound state already has a bond far longer than in the gas, and so is partly reacted. On HfO₂ the precursor is taken up by reacting (Mo(CO)₆ → Mo(CO)₅* + CO), at about 10^-4 s⁻¹. Its calculated uptake is at least tenfold faster on Mo(110) by all 3 methods. Its binding on Mo(110) has these doubts. The bound molecule has a bond far longer than in the gas (Mo–C, by 22%), so it's only loosely called whole.", "r²SCAN+rVV10": 8.1, "rev-vdW-DF2": 10.4, "optB88-vdW": 7.5}, {"member": "Mo(NMe₂)₄ [tetrakis(dimethylamido)molybdenum]", "note": "By r²SCAN+rVV10, on Mo(110) the precursor binds by 4.3 eV and stays, and is assumed to be taken up at every collision, which is an upper limit, as any barrier on its way in is left out. On Mo(110) its bound state already has a bond far longer than in the gas, and so is partly reacted. On HfO₂ the precursor is taken up by reacting (O–H* + Mo(NMe₂)₄ → O–Mo(NMe₂)₃* + HNMe₂), at about 10^4 s⁻¹. Its calculated uptake is within tenfold on the two by r²SCAN+rVV10 and optB88-vdW, but at least tenfold faster on Mo(110) by rev-vdW-DF2. It's over 1 s⁻¹ on both by all 3 methods. Its binding on Mo(110) has these doubts. The bound molecule has a bond far longer than in the gas (Mo–N, by 21%), so it's only loosely called whole. Its binding on HfO₂ has these doubts. D3's coefficients for Mo switch near these structures, by a step of about 0.11 eV for each such atom, so HSE06-D3(BJ)'s values are less sure. The single point of the bound molecule has a force of 0.37 eV/Å, where the run that made its structure had 0.02. Its reaction on HfO₂ has these doubts. The total spin changes on its way, and that crossing wasn't calculated. ", "r²SCAN+rVV10": 0.0, "rev-vdW-DF2": 2.8, "optB88-vdW": 0.1}, {"member": "Mo(NtBu)₂(NMe₂)₂ [bis(tert-butylimido)bis(dimethylamido)molybdenum]", "note": "By r²SCAN+rVV10, on Mo(110) the precursor binds by 5.3 eV and stays, and is assumed to be taken up at every collision, which is an upper limit, as any barrier on its way in is left out. On HfO₂ the precursor is taken up by reacting (O–H* + Mo(NtBu)₂(NMe₂)₂ → O–Mo(NtBu)₂(NMe₂)* + HNMe₂), at about 10^4 s⁻¹. Its calculated uptake is within tenfold on the two by all 3 methods. It's over 1 s⁻¹ on both by all 3 methods. Its binding on HfO₂ has these doubts. D3's coefficients for Mo switch near these structures, by a step of about 0.13 eV for each such atom, so HSE06-D3(BJ)'s values are less sure.", "r²SCAN+rVV10": 0.0, "rev-vdW-DF2": 0.7, "optB88-vdW": 0.0}, {"member": "MoCl₅ [molybdenum pentachloride]", "note": "By r²SCAN+rVV10, on Mo(110) the precursor binds by 6.8 eV and stays, and is assumed to be taken up at every collision, which is an upper limit, as any barrier on its way in is left out. On HfO₂ the precursor binds by 2.9 eV and stays, and is assumed to be taken up at every collision, which is an upper limit, as any barrier on its way in is left out. On HfO₂ the face has to rearrange to reach its bound state. Its calculated uptake is within tenfold on the two by all 3 methods. It's over 1 s⁻¹ on both by all 3 methods. Its binding on Mo(110) has these doubts. The search for poses also met a reacted state (MoCl₅ → MoCl₃* + Cl* + Cl*) at about -7.7 eV in r²SCAN+rVV10, below the bound molecule and every product on the surface that is given. No path to it is given, so the molecule may be held more firmly than these values and rates suggest. Its binding on HfO₂ has these doubts. The face has rearranged under the bound molecule, in that 1 of its Hf–O and 1 of its O–H bonds parted. The binding includes that, and no barrier to it was searched for. D3's coefficients for Mo switch near these structures, by a step of about 0.10 eV for each such atom, so HSE06-D3(BJ)'s values are less sure.", "r²SCAN+rVV10": 0.0, "rev-vdW-DF2": 0.0, "optB88-vdW": 0.0}, {"member": "MoCp₂H₂ [bis(cyclopentadienyl)dihydridomolybdenum]", "note": "By r²SCAN+rVV10, on Mo(110) the precursor binds by 3.6 eV and stays, and is assumed to be taken up at every collision, which is an upper limit, as any barrier on its way in is left out. On Mo(110) its bound state already has a bond far longer than in the gas, and so is partly reacted. On HfO₂ the precursor is taken up by reacting (O–H* + MoCp₂H₂ → O–MoH(C₅H₅)₂* + H₂), at about 10^-9 s⁻¹. Its calculated uptake is at least tenfold faster on Mo(110) by all 3 methods. Its binding on Mo(110) has these doubts. The bound molecule has a bond far longer than in the gas (Mo–C, by 85%), so it's only loosely called whole. Its binding, and the barriers that count from it, are those of a molecule that has already opened or partly come apart.", "r²SCAN+rVV10": 12.8, "rev-vdW-DF2": 13.3, "optB88-vdW": 10.1}, {"member": "MoOCl₄ [tetrachlorooxomolybdenum]", "note": "By r²SCAN+rVV10, on Mo(110) the precursor is taken up by reacting (MoOCl₄ → MoOCl₃* + Cl*), at about 10^4 s⁻¹. On Mo(110) DFT didn't search for a barrier on the way to that path's start, so the rate may be too high. On HfO₂ the precursor binds by 2.2 eV and stays, and is taken up over a saddle on its way in, at about 10^3 s⁻¹. On HfO₂ the face has to rearrange to reach its bound state. Its calculated uptake is at least tenfold faster on Mo(110) by all 3 methods. It's over 1 s⁻¹ on both by all 3 methods. Its binding on Mo(110) has these doubts. No bound state of the whole molecule was found. The search for poses also met a reacted state (MoOCl₄ → MoOCl* + Cl* + Cl* + Cl*) at about -8.4 eV in r²SCAN+rVV10, below the bound molecule and every product on the surface that is given. No path to it is given, so the molecule may be held more firmly than these values and rates suggest. Its reaction on Mo(110) has these doubts. Its binding on HfO₂ has these doubts. The face has rearranged under the bound molecule, in that 1 of its Hf–O and 1 of its O–H bonds parted. The binding includes that, and no barrier to it was searched for. D3's coefficients for Mo switch near these structures, by a step of about 0.08 eV for each such atom, so HSE06-D3(BJ)'s values are less sure.", "rev-vdW-DF2": 3.0, "optB88-vdW": 1.0}, {"member": "MoOF₄ [tetrafluorooxomolybdenum]", "note": "By r²SCAN+rVV10, on Mo(110) the precursor is taken up by reacting (MoOF₄ → MoOF₃* + F*), at about 10^4 s⁻¹. On Mo(110) DFT didn't search for a barrier on the way to that path's start, so the rate may be too high. On HfO₂ the precursor binds by 2.4 eV and stays, and is assumed to be taken up at every collision, which is an upper limit, as any barrier on its way in is left out. On HfO₂ its bound state already has a bond far longer than in the gas, and so is partly reacted. On HfO₂ the face has to rearrange to reach its bound state. Its calculated uptake is within tenfold on the two by all 3 methods. It's over 1 s⁻¹ on both by all 3 methods. Its binding on Mo(110) has these doubts. No bound state of the whole molecule was found, as the poses that DFT relaxed reacted. Its reaction on Mo(110) has these doubts. Its reaction energy is that of a lower form of the product, to which no way was calculated. Its binding on HfO₂ has these doubts. The face has rearranged under the bound molecule, in that 1 of its Hf–O bonds parted. The binding includes that, and no barrier to it was searched for. The bound molecule has a bond far longer than in the gas (Mo–F, by 26%), so it's only loosely called whole. D3's coefficients for Mo switch near these structures, by a step of about 0.10 eV for each such atom, so HSE06-D3(BJ)'s values are less sure.", "r²SCAN+rVV10": 0.0, "rev-vdW-DF2": 0.0, "optB88-vdW": 0.0}, {"member": "MoO₂(acac)₂ [bis(acetylacetonato)dioxomolybdenum]", "note": "By r²SCAN+rVV10, on Mo(110) the precursor binds by 6.3 eV and stays, and is assumed to be taken up at every collision, which is an upper limit, as any barrier on its way in is left out. On Mo(110) its bound state already has a bond far longer than in the gas, and so is partly reacted. On HfO₂ the precursor is taken up by reacting (O–H* + MoO₂(acac)₂ → O–MoO₂(acac)* + Hacac), at about 10^4 s⁻¹. On HfO₂ part of that reaction's way has no calculated top, so the rate may be too high. Its calculated uptake is within tenfold on the two by all 3 methods. It's over 1 s⁻¹ on both by all 3 methods. Its binding on Mo(110) has these doubts. The bound molecule has a bond far longer than in the gas (Mo–O, by 22%), so it's only loosely called whole. One of its paths starts from a minimum at about -6.7 eV in r²SCAN+rVV10, which lies below the bound molecule but wasn't counted as whole. A molecule that settles there is held more firmly, and may face higher barriers, than is given. Its binding on HfO₂ has these doubts. D3's coefficients for Mo switch near these structures, by a step of about 0.11 eV for each such atom, so HSE06-D3(BJ)'s values are less sure. Its reaction on HfO₂ has these doubts. ", "r²SCAN+rVV10": 0.0, "rev-vdW-DF2": 0.0, "optB88-vdW": 0.0}, {"member": "MoO₂Br₂ [dibromodioxomolybdenum]", "note": "By r²SCAN+rVV10, on Mo(110) the precursor binds by 5.7 eV and stays, and is assumed to be taken up at every collision, which is an upper limit, as any barrier on its way in is left out. On Mo(110) its bound state already has a bond far longer than in the gas, and so is partly reacted. On HfO₂ the precursor is taken up by reacting (O–H* + MoO₂Br₂ → O–MoO₂Br* + HBr), at about 10^4 s⁻¹. Its calculated uptake is within tenfold on the two by all 3 methods. It's over 1 s⁻¹ on both by all 3 methods. Its binding on Mo(110) has these doubts. The bound molecule has a bond far longer than in the gas (Mo–O, by 23%), so it's only loosely called whole. Its binding on HfO₂ has these doubts. D3's coefficients for Mo switch near these structures, by a step of about 0.09 eV for each such atom, so HSE06-D3(BJ)'s values are less sure.", "r²SCAN+rVV10": 0.0, "rev-vdW-DF2": 0.0, "optB88-vdW": 0.0}, {"member": "MoO₂Cl₂ [dichlorodioxomolybdenum]", "note": "By r²SCAN+rVV10, on Mo(110) the precursor binds by 5.1 eV and stays, and is assumed to be taken up at every collision, which is an upper limit, as any barrier on its way in is left out. On Mo(110) its bound state already has a bond far longer than in the gas, and so is partly reacted. On HfO₂ the precursor is taken up by reacting (O–H* + MoO₂Cl₂ → O–MoO₂Cl* + HCl), at very roughly 10^4 s⁻¹. On HfO₂ the top is approximate, so the rate is rough. Its calculated uptake is within tenfold on the two by all 3 methods. It's over 1 s⁻¹ on both by all 3 methods. Its binding on Mo(110) has these doubts. The bound molecule has a bond far longer than in the gas (Mo–Cl, by 27%), so it's only loosely called whole. The single point of the bound molecule has a force of 0.18 eV/Å, where the run that made its structure had 0.02. That run had no spin, and the single point has moments. Its binding on HfO₂ has these doubts. D3's coefficients for Mo switch near these structures, by a step of about 0.09 eV for each such atom, so HSE06-D3(BJ)'s values are less sure. Its reaction on HfO₂ has these doubts. Its top is a saddle that a separate search of ours found, and wasn't converged again here.", "r²SCAN+rVV10": 0.0, "rev-vdW-DF2": 0.0, "optB88-vdW": 0.0}, {"member": "ZnEt₂ [diethylzinc]", "note": "By r²SCAN+rVV10, on Mo(110) the precursor binds by 2.0 eV and stays, and is assumed to be taken up at every collision, which is an upper limit, as any barrier on its way in is left out. On HfO₂ the precursor is taken up by reacting (O–H* + ZnEt₂ → O–ZnEt* + C₂H₆), at about 10^3 s⁻¹. Its calculated uptake is within tenfold on the two by r²SCAN+rVV10, but at least tenfold faster on Mo(110) by rev-vdW-DF2 and optB88-vdW. It's over 1 s⁻¹ on both by all 3 methods.", "r²SCAN+rVV10": 0.8, "rev-vdW-DF2": 3.4, "optB88-vdW": 2.2}]}, {"quantity": "the precursor's binding energy on the first clean surface less that on the second, in eV, which is negative where the first binds it more strongly"}]}